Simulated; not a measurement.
{"formula": "CrCl3", "space_group": "R-3", "property": "magnetocrystalline anisotropy and orbital moments", "method": {"name": "r²SCAN with spin–orbit coupling, in the projected form, by second variation", "program": "dft", "known_error": "On insulators with first-row d³ or high-spin d⁵ ions in our tests, it missed the measured anisotropy by up to 0.35 meV per magnetic atom. On eight of those in the DFT code, second variation missed by up to 0.13 meV, which was half of that crystal's measured value, and gave the wrong sign for one with a tiny anisotropy. r²SCAN has no unique form for spins that can tilt. On 60 random magnets with small cells, in the DFT code but with older PAW data and coarser k-meshes, the spin–orbit part in its multicollinear form, which we trust less, differed from the projected form's by a median of 21%, and had the other sign for 6. In the projected form, second variation came within 10% of self-consistent runs for 56 of the 58 of those that had both."}, "notes": ["These values belong to the calculated collinear order, which may well not be the real one, and another order would have others.", "The anisotropy is for 0 K, and includes the dipolar energy. We haven't tested the orbital moments against measurements.", "The remaining notes are on the crystal's structure and ground state.", "In our tests on five chlorides and bromides, the gap in r²SCAN with a U was up to 1.5 eV too narrow.", "r²SCAN+U+rVV10 can choose the wrong magnetic order, or give one to a crystal that really has none."], "caution": "Some of these results are doubtful; see the notes after them.", "values": {"anisotropy_constant_MJ_per_m3": -0.01, "anisotropy_energy_meV_per_magnetic_atom": -0.0056, "easy_plane_at_right_angles_to": "c", "direction_is_clear_of_the_known_error": false, "spin_magnetisation_T": 0.39, "orbital_moments_μB": {"spins along c": {"Cr": -0.015}, "spins along a": {"Cr": -0.016}}}, "measured": ["Measured: saturation magnetisation 0.39 T (BiI3 type)."], "structure": {"cell": {"a": 5.973, "c": 17.251}, "sites": [["Cr", "6c", 0, 0, 0.1665], ["Cl", "18f", 0.0007, 0.3532, 0.4226]], "relaxed_in": "r²SCAN+U+rVV10 (U = 1 eV on Cr)", "starting_structure": "a calculated one from the Materials Project"}, "ground_state": {"method": "r²SCAN+U+rVV10", "program": "dft", "energy_above_hull_meV_per_atom": 0, "magnetic_order": "ferromagnetic", "kind_of_order_is_decided_in_this_method": false}, "notes_on_the_results": {"notes": ["Spin–orbit coupling is added to the collinear state by second variation. In r²SCAN the spin moments within atomic spheres are Cr 2.70 μB. This calculation leaves out the U, so its moments and gap differ from the ground state's. Without spin–orbit coupling, and on a rough k-mesh, the gap is about 2.5 eV.", "The spins come out lying in the plane at right angles to c. Along c they cost 0.0056 meV per magnetic atom more, so K = −0.0101 MJ/m³. K is less than semilocal functionals usually miss by in an insulator, so which direction is easier isn't settled.", "In meV per magnetic atom, the energy along a less that along c is made of +0.0176 from spin–orbit coupling in second variation and −0.0232 from the dipolar fields between the atoms (without a sample's shape). Half the change in each element's spin–orbit energy is Cr +0.0092, Cl +0.0085. That splits what two elements cause together equally between them, and would add up to the first part if second order were exact.", "Orbital moments are means over a site's atoms, projected on orthogonalised (Löwdin) atomic orbitals, in second variation, and positive where parallel to the atom's spin.", "The anisotropy field 2|K|/M would be 0.064 T, but no field, magnetic hardness or energy product is given as a value, since K's sign isn't settled.", "The dipolar part is summed over the spin density of the run without spin–orbit coupling. It leaves out each atom's field on itself, taking an atom to be all the points that lie nearest to it. With touching spheres as the atoms, it would be −0.0226 meV per magnetic atom, in place of −0.0232.", "In its projected form, r²SCAN sees the spin density only along the direction that is being tested, so a tilt of the spins away from that direction has no exchange field.", "The finest k-mesh has 512 points, with a smearing of 0.05 eV. The directions are compared by their free energies at that smearing. The PAW data and the cutoff, of 528 eV, are the defaults of the DFT code.", "The remaining notes are on the crystal's structure and ground state.", "The magnetic order is undecided, since the lowest states are too close to rank with confidence.", "The gap depends on the order: in r²SCAN+U+rVV10 and on the same k-points, another state, with opposed spins and no net moment, has a gap that is 0.15 eV wider."]}, "run_times": {"this_property": ["r²SCAN single point (8 atoms, 4×4×4 k-mesh, spin-polarised): 9 s on 4 vCPUs (Intel Xeon).", "NumPy and SciPy, dipolar sum over the spin density: 6 s on 4 vCPUs (Intel Xeon).", "r²SCAN single point with force-theorem magnetic anisotropy, continued from the converged state (8 atoms, 4×4×4 k-mesh, 8×8×8 k-mesh for the non-self-consistent bands, spin-polarised): 70 s on 4 vCPUs (Intel Xeon).", "Together these used 5.7 vCPU-minutes."]}}